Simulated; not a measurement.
{"title": "The residual resistivity of NiAl (CsCl type) with C between the sites (begun at the place that a DFT search chose), 11.8 for each 100 of all its sites", "composition, at.%": {"Ni": 44.7, "Al": 44.7, "C": 10.5}, "the perfect crystal": "NiAl (CsCl type), Pm-3m (221)", "series": ["The residual resistivity of NiAl (CsCl type) with C between the sites (begun at the place that a DFT search chose)", "The residual resistivity of NiAl (CsCl type) with defects, about 12 for each 100 of all the crystal's sites", "The residual resistivity of conductors with C between the sites, about 12 for each 100 of all the crystal's sites"], "method": "The Kubo–Greenwood formula, summed by our own script on the levels and velocities of plane-wave PAW DFT in VASP 6.6.1, in r²SCAN, PBEsol and LDA, all on structures that PBEsol relaxed at 520 eV on 2×2×2 k-points. Each method has one self-consistent run on each cell, on 8 other inequivalent k-points, at 400 eV, with a Gaussian smearing of 0.1 eV and the PBE PAW datasets C, Al and Ni. These cells have no spin, since PBEsol, begun with parallel moments, had kept none over 0.15 μB by the end of its relaxation, though its iterations can lose weak ones. A periodic cell conducts perfectly by itself, so each one's conductivity, as a mean over directions, was summed with an added scattering rate η of 0.1 to 0.5 eV (a Lorentzian's half width), and fitted to 1/(ρ + aη) + cη. The result is the cells' mean ρ, and the extrapolation is our own. The atoms are at rest, so it leaves out phonons, as well as grain boundaries, surfaces, spin–orbit coupling and localisation beyond the cell.", "structures found by": "Three supercells of different shapes each had 106 Ni and 106 Al sites. In each, 25 C atoms were put at random, but at least 2.45 Å apart, on images of one place. That place is the lowest that our other runs' first search by DFT found for a lone one, as the learned potential PET-MAD then relaxed it. The potential's own search chose another. Each cell was shaken and relaxed on PET-MAD, and PBEsol then relaxed its atoms and its cell. The disorder is frozen in, and wasn't annealed. We didn't calculate whether the crystal would hold so much, or would hold it in this form, so a real film may instead have other defects, clusters or a second phase.", "our tests": "We compared about 680 of our results with about 3 defects for each 100 sites, in PBEsol, with the dilute limit by another method and program, which they needn't match exactly. In hosts with ample carriers, about 530 defects with no spin gave a median of 0.99 times that limit, with four fifths between 0.78 and 1.22 times, and all between 0.3 and 2.5. Another 70 weak scatterers, whose limit is under 5 µΩ·cm, gave 0.8 to 2.3 times, and 34 that were run with spin 0.2 to 1.9. In semimetals and other hosts with few carriers, 46 gave 0.1 to 3.3 times. That leaves out the cases that we call unresolved and ten whose guests lay in another place, and no larger amount was compared. The functionals share these errors, so their spread is no bound on them.", "lab check": "This method narrowly passed its lab check on crystals. r²SCAN (or PBEsol, for three with moments) was off by a factor of 1.32 on average, where our limit for passing is 1.35, against the measured residual resistivities of 21 crystals with 2 to 26% of vacancies or solutes. It gave 0.6 to 1.3 times the measured value, but 3.5 times for one nitride whose perfect crystal is unstable. It put in the right order all ten pairs that differ only in amount, and whose measured values differ by over 20%. None had interstitials or exchanged atoms, and none was of NiAl, TiN, Ru, Mo, Rh or Ir.", "doubts": ["Some of these results are doubtful; see the notes after them."], "results": {"r²SCAN": {"the residual resistivity, in µΩ·cm": 139, "the same from each cell alone, µΩ·cm": [136, 141, 139], "the same from η of 0.2 to 0.6 eV, µΩ·cm": 140, "the same for the perfect crystal, which should give zero, µΩ·cm": 0.3, "states at the Fermi level, per eV and atom": 0.35, "the perfect crystal's states there": 0.38}, "PBEsol": {"the residual resistivity, in µΩ·cm": 135, "the same from each cell alone, µΩ·cm": [132, 138, 135], "the same from η of 0.2 to 0.6 eV, µΩ·cm": 136, "the same for the perfect crystal, which should give zero, µΩ·cm": 0.3, "states at the Fermi level, per eV and atom": 0.37, "the perfect crystal's states there": 0.39}, "LDA": {"the residual resistivity, in µΩ·cm": 134, "the same from each cell alone, µΩ·cm": [131, 137, 134], "the same from η of 0.2 to 0.6 eV, µΩ·cm": 135, "the same for the perfect crystal, which should give zero, µΩ·cm": 0.3, "states at the Fermi level, per eV and atom": 0.36, "the perfect crystal's states there": 0.39}}, "the methods' range, as % of their mean": 4, "the resistivity over the number of defects for each 100 of all the sites, µΩ·cm": {"r²SCAN": 12, "PBEsol": 11, "LDA": 11}, "each element's rough share of the states at the Fermi level within the atoms' spheres, in r²SCAN, %": {"Ni": 85, "Al": 8, "C": 7}, "cells with as many guests that began elsewhere (each has its own random arrangements)": {"begun at the place that a learned potential chose": {"r²SCAN": {"their mean energy over these cells', eV for each guest": 0.0, "the residual resistivity, in µΩ·cm": 155}, "PBEsol": {"their mean energy over these cells', eV for each guest": 0.02, "the residual resistivity, in µΩ·cm": 148}, "LDA": {"their mean energy over these cells', eV for each guest": 0.03, "the residual resistivity, in µΩ·cm": 147}}}, "the relaxed cells, in PBEsol": {"density, g/cm³": 5.73, "the perfect crystal's density, g/cm³": 6.09, "swelling over the perfect crystal with as many sites, % by volume (unsure by 0.5 points or more)": 9.6, "a guest's mean number of host atoms within 1.25 times its distance from the second nearest": {"Al": 2.8, "Ni": 3.6}, "the largest principal strain of any cell against the perfect crystal, at equal volumes, % (unsure by up to 2 points)": 4.6, "rms move of the atoms from their sites, Å": 0.39, "shortest and typical distance from an atom of the first element to the nearest of the second, Å": {"C–C": [2.75, 3.24], "C–Al": [1.9, 1.96], "C–Ni": [1.84, 1.94], "Al–Al": [2.53, 2.7], "Al–Ni": [2.3, 2.4], "Ni–Ni": [2.43, 2.64]}}, "the first cell": {"vectors, Å": [[-0.019, -11.706, 6.204], [2.874, -5.795, -12.297], [14.236, 2.916, 3.031]], "atoms, Å": [["C", 10.69, -6.08, -4.78], ["C", 0.8, -8.71, 1.7], ["C", 10.06, -9.8, -3.39], ["C", 10.12, -7.64, 3.08], ["C", 13.34, -3.05, 4.57], ["C", 7.12, -2.79, -1.37], ["C", 9.86, -11.67, -6.51], ["C", 4.04, -11.62, -4.58], ["C", 10.1, -12.84, -3.3], ["C", 12.78, -4.23, -6.05], ["C", 9.63, -7.39, -8.94], ["C", 12.98, -7.57, -3.4], ["C", 1.59, -6.87, -2.93], ["C", 5.92, -4.48, -8.03], ["C", 14.37, -1.58, -0.75], ["C", 5.9, -2.89, -4.65], ["C", 5.61, -15.04, -4.74], ["C", 6.59, -10.01, -6.05], ["C", 12.71, -11.29, -4.6], ["C", 1.45, -4.26, -0.25], ["C", 7.27, -6.83, -6.33], ["C", 5.7, -11.65, 4.54], ["C", 9.53, -1.29, -2.87], ["C", 12.7, -10.54, 3.11], ["C", 14.44, 1.43, 1.54], ["Al", 4.35, -9.96, -7.69], ["Al", 3.96, -16.18, -4.46], ["Al", 4.2, -13.56, -4.58], ["Al", 4.27, -13.14, -1.46], ["Al", 4.45, -9.72, -4.72], ["Al", 4.1, -10.12, -1.47], ["Al", 4.12, -10.13, 1.5], ["Al", 4.18, -10.22, 4.41], ["Al", 4.18, -7.16, -7.9], ["Al", 4.38, -7.13, -4.76], ["Al", 4.07, -7.29, -1.34], ["Al", 4.05, -7.3, 1.56], ["Al", 4.15, -7.22, 4.45], ["Al", 3.99, -4.29, -7.78], ["Al", 4.49, -4.36, -4.78], ["Al", 4.27, -4.55, -1.5], ["Al", 4.24, -4.43, 1.51], ["Al", 7.14, -10.16, -7.99], ["Al", 4.37, -13.23, 1.37], ["Al", 4.62, -1.59, -1.54], ["Al", 4.22, -1.49, 1.3], ["Al", 7.31, -15.9, -4.28], ["Al", 6.99, -13.2, -4.6], ["Al", 7.14, -12.97, -1.55], ["Al", 7.05, -10.21, -4.13], ["Al", 6.95, -10.22, -1.42], ["Al", 7.06, -10.06, 1.42], ["Al", 7.03, -10.08, 4.49], ["Al", 7.59, -7.45, -8.2], ["Al", 7.09, -7.3, -4.28], ["Al", 7.04, -7.37, -1.39], ["Al", 7.09, -7.37, 1.5], ["Al", 7.06, -7.36, 4.42], ["Al", 9.8, -13.12, -5.19], ["Al", 7.72, -4.95, -7.36], ["Al", 7.29, -4.42, -4.48], ["Al", 7.16, -4.75, -1.38], ["Al", 7.21, -4.66, 1.49], ["Al", 7.32, -4.63, 4.27], ["Al", 7.1, -13.03, 1.29], ["Al", 7.49, -0.94, -1.75], ["Al", 7.01, -1.54, 1.34], ["Al", 10.19, -7.53, -7.06], ["Al", 9.93, -15.9, -4.62], ["Al", 10.0, -13.04, -1.32], ["Al", 10.02, -10.09, -5.33], ["Al", 10.04, -10.17, -1.34], ["Al", 10.06, -10.2, 1.38], ["Al", 9.75, -10.37, 4.77], ["Al", 9.9, -7.81, -4.18], ["Al", 10.0, -7.34, -1.45], ["Al", 10.09, -7.42, 1.18], ["Al", 10.0, -7.47, 4.97], ["Al", 12.75, -13.24, -4.65], ["Al", 10.03, -4.12, -8.0], ["Al", 10.0, -4.17, -4.48], ["Al", 10.03, -4.49, -1.41], ["Al", 9.97, -4.49, 1.55], ["Al", 10.22, -4.56, 4.27], ["Al", 9.92, -13.05, 1.38], ["Al", 9.96, -1.58, -0.99], ["Al", 9.9, -1.61, 1.66], ["Al", 12.9, -7.29, -7.85], ["Al", 9.76, 1.43, 1.62], ["Al", 12.79, -13.09, -1.6], ["Al", 13.14, -9.4, -4.59], ["Al", 13.0, -10.27, -1.47], ["Al", 12.94, -10.22, 1.22], ["Al", 12.63, -10.28, 5.03], ["Al", 12.49, -6.98, -5.21], ["Al", 13.0, -7.25, -1.35], ["Al", 12.93, -7.46, 1.4], ["Al", 12.8, -7.59, 4.87], ["Al", 12.69, -7.43, 7.73], ["Al", 12.73, -4.28, -8.04], ["Al", 12.8, -4.06, -4.11], ["Al", 12.75, -4.42, -1.5], ["Al", 12.75, -4.62, 1.73], ["Al", 12.93, -4.96, 4.62], ["Al", 15.75, -10.06, -4.58], ["Al", 12.76, -1.28, -4.49], ["Al", 12.53, -1.41, -1.32], ["Al", 12.7, -1.43, 1.47], ["Al", 12.76, -1.11, 4.57], ["Al", 12.51, 1.43, 1.64], ["Al", 15.61, -4.22, -7.83], ["Al", 15.52, -13.13, -1.7], ["Al", 15.73, -10.31, -1.61], ["Al", 15.65, -10.22, 1.45], ["Al", 1.49, -13.27, 1.68], ["Al", 15.54, -7.16, -4.65], ["Al", 15.87, -7.15, -1.46], ["Al", 1.45, -10.33, -1.49], ["Al", 1.35, -10.62, 1.68], ["Al", 1.45, -10.33, 4.64], ["Al", 15.57, -4.24, -4.54], ["Al", 15.6, -4.33, -1.83], ["Al", 1.25, -7.41, -1.08], ["Al", 1.15, -6.81, 1.68], ["Al", 4.2, -12.96, -7.71], ["Al", 15.5, -1.47, -4.59], ["Al", 1.8, -4.24, -4.78], ["Al", 1.47, -4.62, -2.19], ["Al", 1.35, -4.1, 1.77], ["Al", 2.09, -1.26, -1.35], ["Al", 4.31, -7.13, -10.7], ["Ni", 2.81, -11.29, -8.99], ["Ni", 0.04, -0.06, -0.13], ["Ni", 2.75, -14.7, -6.25], ["Ni", 2.59, -14.72, -3.07], ["Ni", 2.99, -11.38, -6.23], ["Ni", 2.86, -11.75, -2.99], ["Ni", 2.83, -11.77, 0.03], ["Ni", 3.06, -11.89, 2.93], ["Ni", 2.68, -8.5, -9.21], ["Ni", 2.88, -8.59, -6.21], ["Ni", 2.87, -8.39, -3.14], ["Ni", 2.43, -8.79, 0.41], ["Ni", 2.52, -8.7, 3.04], ["Ni", 2.56, -5.76, -9.18], ["Ni", 2.88, -5.79, -6.24], ["Ni", 3.19, -5.78, -3.28], ["Ni", 2.68, -5.73, 0.16], ["Ni", 2.72, -5.68, 3.01], ["Ni", 2.74, -14.48, -0.09], ["Ni", 3.17, -2.91, -3.07], ["Ni", 2.97, -3.11, -0.08], ["Ni", 2.86, -11.2, 6.5], ["Ni", 5.68, -14.48, -6.54], ["Ni", 5.77, -14.49, -2.81], ["Ni", 5.54, -11.75, -5.94], ["Ni", 5.39, -11.67, -3.1], ["Ni", 5.56, -11.47, 0.03], ["Ni", 5.67, -11.5, 2.68], ["Ni", 5.78, -8.6, -9.3], ["Ni", 5.77, -8.28, -6.46], ["Ni", 5.54, -8.67, -2.84], ["Ni", 5.54, -8.71, 0.03], ["Ni", 5.57, -8.63, 3.0], ["Ni", 5.52, -8.82, 5.94], ["Ni", 5.96, -5.96, -9.25], ["Ni", 5.57, -5.82, -6.48], ["Ni", 5.69, -5.94, -2.94], ["Ni", 5.58, -5.99, 0.07], ["Ni", 5.59, -5.91, 2.87], ["Ni", 6.1, -3.27, -6.55], ["Ni", 5.89, -3.24, -2.78], ["Ni", 5.7, -3.17, -0.02], ["Ni", 5.86, -3.3, 2.85], ["Ni", 5.61, 0.18, 0.19], ["Ni", 8.7, -14.19, -3.1], ["Ni", 8.0, -11.39, -6.05], ["Ni", 8.86, -11.41, -3.04], ["Ni", 8.5, -11.57, -0.01], ["Ni", 8.52, -11.42, 2.73], ["Ni", 8.13, -8.65, -6.0], ["Ni", 8.36, -8.85, -2.73], ["Ni", 8.51, -8.78, -0.05], ["Ni", 8.57, -8.82, 3.03], ["Ni", 8.46, -8.93, 6.17], ["Ni", 8.71, -5.73, -9.48], ["Ni", 8.88, -6.09, -5.5], ["Ni", 8.58, -5.91, -2.9], ["Ni", 8.6, -6.01, 0.03], ["Ni", 8.82, -6.2, 2.94], ["Ni", 8.67, -2.91, -6.28], ["Ni", 8.63, -3.08, -2.7], ["Ni", 8.43, -3.06, 0.11], ["Ni", 8.39, -2.88, 3.06], ["Ni", 8.5, 0.0, 0.25], ["Ni", 11.31, -14.34, -3.21], ["Ni", 11.78, -11.48, -6.25], ["Ni", 11.45, -11.44, -3.06], ["Ni", 11.51, -11.73, -0.05], ["Ni", 11.11, -11.71, 3.35], ["Ni", 11.9, -9.0, -6.57], ["Ni", 11.6, -8.76, -2.69], ["Ni", 11.56, -8.79, -0.07], ["Ni", 11.51, -8.97, 2.95], ["Ni", 11.2, -8.93, 6.37], ["Ni", 11.24, -6.01, -9.18], ["Ni", 11.29, -5.4, -6.51], ["Ni", 11.46, -5.98, -2.93], ["Ni", 11.49, -5.87, -0.03], ["Ni", 11.54, -6.3, 3.1], ["Ni", 11.4, -5.8, 6.31], ["Ni", 11.45, -2.81, -6.05], ["Ni", 11.18, -2.6, -3.0], ["Ni", 11.41, -3.13, 0.2], ["Ni", 11.68, -2.9, 3.13], ["Ni", 11.19, 0.04, 0.2], ["Ni", 11.23, -0.03, 2.98], ["Ni", 14.06, -14.56, -3.13], ["Ni", 14.16, -11.53, -3.3], ["Ni", 14.23, -11.84, 0.0], ["Ni", 14.34, -11.55, 3.02], ["Ni", 14.54, -8.85, -6.59], ["Ni", 14.53, -8.62, -2.8], ["Ni", 14.45, -8.75, -0.13], ["Ni", 14.12, -9.05, 3.27], ["Ni", 14.28, -8.97, 6.33], ["Ni", 14.23, -5.5, -6.11], ["Ni", 14.09, -5.93, -3.2], ["Ni", 14.37, -5.77, 0.11], ["Ni", 14.16, -6.3, 3.01], ["Ni", 14.17, -6.06, 6.45], ["Ni", 14.14, -2.85, -6.29], ["Ni", 14.14, -2.54, -2.71], ["Ni", 14.0, -3.28, 0.12], ["Ni", 14.25, -2.56, 2.89], ["Ni", 14.16, 0.16, 0.13], ["Ni", 14.39, 0.1, 2.93]]}, "notes_on_the_results": {"doubts": ["In the relaxation up to 17 of a cell's atoms on sites moved by over 0.6 Å, so many of its defects may have changed their form, and the name says only how they began.", "A cell changed its shape by 5%, which a film's surroundings might not allow.", "A relaxation stopped early, with forces of up to 0.13 eV/Å and pressures of up to 0.2 GPa."]}, "run_times": ["relaxations with the learned potential PET-MAD, and not DFT, 5 runs (55 to 237 atoms): 26 to 202 s each on 4 vCPUs (AMD EPYC, Intel Xeon).", "PBEsol test for moments, in VASP, 4 runs (212 to 237 atoms): 1,481 to 2,196 s each on 32 vCPUs (AMD EPYC, Intel Xeon).", "PBEsol relaxation, in VASP, 9 runs (212 to 237 atoms): 910 to 10,159 s each on 32 vCPUs (AMD EPYC, Intel Xeon).", "r²SCAN single point with optical matrix elements, in VASP, 6 runs (212 to 237 atoms): 2,643 to 5,497 s each on 32 vCPUs (AMD EPYC).", "PBEsol single point with optical matrix elements, in VASP, 6 runs (212 to 237 atoms): 1,290 to 2,901 s each on 32 vCPUs (AMD EPYC, Intel Xeon).", "LDA single point with optical matrix elements, in VASP, 6 runs (212 to 237 atoms): 933 to 2,383 s each on 32 vCPUs (AMD EPYC, Intel Xeon)."]}